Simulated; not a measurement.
{"formula": "Pb3SnTe4", "space_group": "Pm-3m", "property": "relaxed structure and formation energy", "method": {"name": "r²SCAN+rVV10", "program": "dft", "known_error": "On compounds with a large volume per atom in our tests, it missed measured formation enthalpies by 0.06 eV per atom and volumes by 1.7% on average. Its competing phases and elements may have used one too. Put on one zero, their energies agreed within 0.13 meV per atom in nine of ten, but about one magnetic run in fifty ended in another state."}, "notes": ["A learned potential took the relaxation's first steps, and DFT finished it. No distortion of lower symmetry was looked for, except any that an order of spins or orbitals brings, so the crystal may be unstable against one.", "The hull is built from a list of measured and predicted phases of these elements, in the same method. Most of those were relaxed by a learned potential and then loosely by DFT, which in a few left the potential's cell as it was.", "Without spin–orbit coupling, which lowers free atoms of Tl, Pb, Bi and Po, the cohesive energy is too high.", "A label such as Te1 counts that element's sites, in the structure's order.", "The formation energy is relative to fcc Pb, grey Sn and trigonal Te.", "Without spin–orbit coupling, the gap in r²SCAN+rVV10 of a compound of Pb, Bi or Po can be far wider than the real one, as it is in PbTe and Bi₂Te₃.", "With spin–orbit coupling a gap in r²SCAN+rVV10 is usually too narrow, so it needn't be nearer the real one than the gap without."], "caution": "Some of these results are doubtful; see the notes after them.", "values": {"formation_energy_eV_per_atom": -0.433, "energy_above_hull_meV_per_atom": 5, "cohesive_energy_eV_per_atom": 3.28, "band_gap_eV": 0.2, "gap_is_direct": true, "least_direct_gap_eV": 0.2, "density_g_per_cm3": 7.72, "volume_Å3_per_atom": 33.61, "magnetic_order": "none", "formation_energy_with_spin_orbit_eV_per_atom": -0.362, "band_gap_with_spin_orbit_eV": 0.0, "states_at_fermi_level_with_spin_orbit_per_eV_per_atom": null, "dimensions_of_bonding": 3, "is_polar": false, "nearest_neighbours_Å": {"Pb–Te": 3.23, "Sn–Te": 3.23}, "neighbours": {"Pb": "6 Te at 3.23 Å [PbTe₆ octahedron]", "Sn": "6 Te at 3.23 Å [SnTe₆ octahedron]", "Te1": "6 Pb at 3.23 Å", "Te2": "4 Pb at 3.23 Å and 2 Sn at 3.23 Å"}, "lowest_mixture_of_other_formulas": [{"formula": "PbTe", "space_group": "Fm-3m", "share_of_atoms": 0.75, "formation_energy_eV_per_atom": -0.489, "structure_is_from": "the Materials Project"}, {"formula": "SnTe", "space_group": "Fm-3m", "share_of_atoms": 0.25, "formation_energy_eV_per_atom": -0.283, "structure_is_from": "the Materials Project"}], "energy_above_that_mixture_meV_per_atom": 5}, "structure": {"cell": {"a": 6.454}, "sites": [["Pb", "3c", 0, 0.5, 0.5], ["Sn", "1a", 0, 0, 0], ["Te", "1b", 0.5, 0.5, 0.5], ["Te", "3d", 0.5, 0, 0]], "relaxed_in": "r²SCAN+rVV10", "before_relaxation": {"source": "an ordered model of a disordered alloy, made by putting other elements into a structure from the Materials Project or the Crystallography Open Database and relaxing it with the learned potential PET-OMat", "space_group": "Pm-3m", "cell": {"a": 6.536}, "sites": [["Pb", "3c", 0, 0.5, 0.5], ["Sn", "1a", 0, 0, 0], ["Te", "1b", 0.5, 0.5, 0.5], ["Te", "3d", 0.5, 0, 0]]}}, "notes_on_the_results": {"notes": ["The values with spin–orbit coupling rest on a further run, with no atom moved. All the others leave it out. In our tests on four compounds of Pb, formation energies lay 0.12 eV per atom below measured enthalpies on average without the coupling, and 0.03 below with it. Its states at the Fermi level have no value with spin–orbit coupling, since the mesh of k-points doesn't resolve so few.", "With a gap as narrow as this crystal's, r²SCAN+rVV10 can put the wrong valley lowest, as it does in Ge.", "Through its 6 Te, Pb shares edges with 8 Pb and 4 Sn, and corners with 6 Pb (Pb–Te–Pb 180°). Through its 6 Te, Sn shares edges with 12 Pb, and corners with 6 Sn (Sn–Te–Sn 180°).", "Another structure of this formula, one from the Materials Project in space group P4/mmm, lies 1 meV per atom below the crystal, which counts as a tie, and has nearly the same volume.", "No moments survive from a start with parallel spins.", "The band gap is direct, at R.", "With spin–orbit coupling it has no gap, as the valence and conduction bands touch."]}, "run_times": {"relaxation_and_ground_state": ["The learned potential PET-MAD, first guess at the structure, which DFT may not use (8 atoms): 16 s on 4 vCPUs (Intel Xeon).", "r²SCAN+rVV10 single point, 2 runs (8 atoms): 5 s (54 k-points) and 6 s (32 k-points, spin-polarised) on 4 vCPUs (AMD EPYC).", "r²SCAN+rVV10 relaxation, 2 runs (8 atoms): 7 s (5×5×5 k-mesh, 4 steps) and 7 s (128 k-points, 3 steps) on 4 vCPUs (AMD EPYC).", "r²SCAN+rVV10 single point with band energies, 3 runs (8 atoms, 5×5×5 k-mesh): from 5 s (bands at 10 k-points) to 8 s (bands at 36 k-points) on 4 vCPUs (AMD EPYC), summing to 18 s.", "r²SCAN+rVV10+SOC single point with band energies (8 atoms, 54 k-points, bands at 7 k-points): 9 s on 16 vCPUs (AMD EPYC).", "r²SCAN+rVV10+SOC single point with density of states (8 atoms, 5×5×5 k-mesh, 10×10×10 k-mesh for the density of states): 78 s on 4 vCPUs (Intel Xeon Platinum 8259CL).", "Together these used 12 vCPU-minutes."]}}